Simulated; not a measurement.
{"formula": "MgTiF6", "space_group": "Fm-3m", "property": "band gap", "method": {"name": "HSE06, without phonons or spin–orbit coupling, but for the values that name the coupling", "program": "dft", "known_error": "We have no test on such crystals, and in our tests on other compounds of early transition metals HSE06 was usually wider than the measured gap, mostly an edge of absorption, by 0.4 to 1.0 eV."}, "structure": {"cell": {"a": 7.688}, "sites": [["Mg", "4a", 0, 0, 0], ["Ti", "4b", 0.5, 0.5, 0.5], ["F", "24e", 0.2571, 0, 0]], "relaxed_in": "r²SCAN", "starting_structure": "a calculated one from the Alexandria database"}, "values": {"band_gap_eV": 6.86, "gap_type": "direct", "valence_top_at": "Γ", "conduction_bottom_at": "Γ", "least_direct_gap_eV": 6.86, "band_gap_with_spin_orbit_eV": 6.83}, "ground_state": {"method": "r²SCAN", "program": "dft", "energy_above_hull_meV_per_atom": 0, "band_gap_eV": 5.19, "magnetic_order": "none"}, "notes_on_the_results": {"notes": ["The gap with spin–orbit coupling is HSE06's, less the 0.03 eV that the coupling takes from the gap in r²SCAN on this structure."]}, "run_times": {"this_property": ["HSE06 single point (8 atoms, 4×4×4 k-mesh): 4 s on 16 vCPUs (AMD EPYC).", "r²SCAN+SOC single point with band energies (8 atoms, 5×5×5 k-mesh, with a search for the band edges over many further k-points): 6 s on 16 vCPUs (AMD EPYC).", "Together these used 2.7 vCPU-minutes.", "Of these, the runs added for a study of the band edges with spin–orbit coupling (methods run: r²SCAN+SOC) used 96 vCPU-seconds.", "A calculation may also rest on runs that weren't added for it."]}}